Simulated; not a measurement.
{"formula": "VMoO5", "space_group": "Cm", "property": "infrared spectrum", "method": {"name": "r²SCAN+U (U = 1 eV on V and 2.7 eV on Mo), from the harmonic vibrations at Γ and the Born charges, with those charges from Berry phases, and with the electronic permittivity in HSE06", "program": "dft", "known_error": "In our tests of r²SCAN on 200 measured infrared and Raman lines of 41 crystals, half of the frequencies were within 1.6% and nine in ten within 7%, soft ones worst, but no intensity was compared with a measurement; none of those tests was on a magnet."}, "notes": ["In our tests HSE06's electronic permittivity was 5% below the measured one in MnO, and 7 to 25% below PBEsol+U's in four oxides.", "By symmetry, the optical modes are 12A′ + 6A″, seen in both Raman and infrared spectra.", "Only a few kinds of bond are examined in naming a mode's motion, so it may also stretch others.", "The magnetic order has less symmetry than the atoms, and the modes are averaged over its domains, so any splitting that it causes is left out.", "The lines are at their harmonic, transverse frequencies. Stability away from Γ wasn't calculated. Intensities are areas, averaged over directions and for a mole of the formula as it's written. A relative one has the largest as 100. Brackets give the direction of the field that is absorbed. Only the main shares of the kinetic energy are given.", "The remaining notes are on the crystal's structure and ground state.", "r²SCAN+U can choose the wrong magnetic order, or give one to a crystal that really has none.", "A U can give moments to a compound with one d electron that really has none, as it does the metal SrVO₃, and VO₂, whose ions really pair."], "caution": "The crystal's structure or ground state is in some doubt; see the notes after the results.", "structure": {"cell": {"a": 9.396, "b": 3.748, "c": 6.48, "beta": 131.94}, "sites": [["V", "2a", 0, 0, 0], ["Mo", "2a", 0.1272, 0, 0.675], ["O", "2a", 0.0494, 0, 0.3445], ["O", "2a", 0.2147, 0, 0.1134], ["O", "2a", 0.4149, 0, 0.9339], ["O", "2a", 0.6853, 0, 0.7521], ["O", "2a", 0.916, 0, 0.619]], "relaxed_in": "r²SCAN+U (U = 1 eV on V and 2.7 eV on Mo)", "starting_structure": "a calculated one from the Materials Project"}, "values": {"infrared_active_lines": 18, "strongest_line_cm-1": 482, "its_intensity_km_per_mol": 3014, "total_intensity_km_per_mol": 8939, "highest_polar_longitudinal_frequency_cm-1": 1011, "lines": [{"frequency_cm-1": 108, "symmetry": "A″ (∥ b)", "relative_intensity": 21, "raman_active": true, "kinetic_energy": "Mo 54%, V 29%, O 17%"}, {"frequency_cm-1": 174, "symmetry": "A′ (⊥ b)", "relative_intensity": 15, "raman_active": true, "kinetic_energy": "O 86%"}, {"frequency_cm-1": 213, "symmetry": "A″ (∥ b)", "relative_intensity": 0, "raman_active": true, "kinetic_energy": "O 99%"}, {"frequency_cm-1": 231, "symmetry": "A′ (⊥ b)", "relative_intensity": 7, "raman_active": true, "kinetic_energy": "O 61%, V 36%"}, {"frequency_cm-1": 262, "symmetry": "A′ (⊥ b)", "relative_intensity": 3, "raman_active": true, "kinetic_energy": "O 45%, V 35%, Mo 20%"}, {"frequency_cm-1": 285, "symmetry": "A′ (⊥ b)", "relative_intensity": 1, "raman_active": true, "kinetic_energy": "O 69%, Mo 16%"}, {"frequency_cm-1": 303, "symmetry": "A″ (∥ b)", "relative_intensity": 1, "raman_active": true, "kinetic_energy": "O 94%"}, {"frequency_cm-1": 323, "symmetry": "A′ (⊥ b)", "relative_intensity": 6, "raman_active": true, "kinetic_energy": "O 66%, V 28%"}, {"frequency_cm-1": 330, "symmetry": "A″ (∥ b)", "relative_intensity": 30, "raman_active": true, "kinetic_energy": "O 66%, V 32%"}, {"frequency_cm-1": 375, "symmetry": "A′ (⊥ b)", "relative_intensity": 0, "raman_active": true, "kinetic_energy": "O 87%"}, {"frequency_cm-1": 404, "symmetry": "A′ (⊥ b)", "relative_intensity": 15, "raman_active": true, "kinetic_energy": "O 75%, Mo 18%"}, {"frequency_cm-1": 469, "symmetry": "A′ (⊥ b)", "relative_intensity": 0, "raman_active": true, "kinetic_energy": "O 97%"}, {"frequency_cm-1": 482, "symmetry": "A″ (∥ b)", "relative_intensity": 100, "raman_active": true, "kinetic_energy": "O 91%"}, {"frequency_cm-1": 559, "symmetry": "A′ (⊥ b)", "relative_intensity": 20, "raman_active": true, "kinetic_energy": "O 90%"}, {"frequency_cm-1": 657, "symmetry": "A″ (∥ b)", "relative_intensity": 11, "raman_active": true, "kinetic_energy": "O 98%"}, {"frequency_cm-1": 790, "symmetry": "A′ (⊥ b)", "relative_intensity": 40, "raman_active": true, "kinetic_energy": "O 84%"}, {"frequency_cm-1": 852, "symmetry": "A′ (⊥ b)", "relative_intensity": 5, "raman_active": true, "kinetic_energy": "O 93%"}, {"frequency_cm-1": 951, "symmetry": "A′ (⊥ b)", "relative_intensity": 20, "raman_active": true, "kinetic_energy": "O 77%, V 22%", "motion": "stretches V–O"}]}, "ground_state": {"method": "r²SCAN+U", "program": "dft", "energy_above_hull_meV_per_atom": 64, "magnetic_order": "antiferromagnetic"}, "notes_on_the_results": {"notes": ["The Born charges, as means over directions and each element's atoms, are 3.95 for V, 6.47 for Mo and −2.08 for O. A line's dipole needn't follow from the mean Born charges, since their principal values run from 2.83 to 4.79 for V, from 4.37 to 8.90 for Mo and from −6.73 to −0.46 for O.", "The remaining notes are on the crystal's structure and ground state.", "The crystal lies 64 meV per atom above another structure of this formula, one from our own calculations in space group P4/n.", "Another structure of this formula, one from the Materials Project in space group P4/n, lies 45 meV per atom below the crystal."]}, "run_times": {"this_property": ["r²SCAN+U finite-difference Γ-point phonons with their ground state (14 atoms, 144 k-points, spin-polarised): 36 min on 16 vCPUs (AMD EPYC).", "r²SCAN+U single point with Berry-phase polarisation, 43 runs (14 atoms, 280 k-points, spin-polarised): 67 s to 2.3 min each on 16 vCPUs (AMD EPYC), summing to 81 min.", "HSE06 single point (14 atoms, 60 k-points, spin-polarised): 5.3 min on 16 vCPUs (AMD EPYC).", "HSE06 DFPT permittivity and Born charges with their ground state (14 atoms, 60 k-points, 96-point k-mesh for the field's response in a reduced basis, 192-point k-mesh for the sum of the electric susceptibility, 18-point k-mesh for the exact exchange in that response, spin-polarised): 52 min on 32 vCPUs (AMD EPYC).", "Together these used 60 vCPU-hours."]}}